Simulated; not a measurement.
{"formula": "V6MoAl", "space_group": "Amm2", "property": "optical response and colour of a metal", "method": {"name": "r²SCAN", "program": "dft", "known_error": "In our tests on 21 metals, its reflectance near 633 nm missed the measured one by 4 percentage points in the median, but by 19 to 28 in copper, TiN and AuAl₂, and in an earlier test by 38 in VN."}, "notes": ["The spectrum is that of independent particles, without local fields or spin–orbit coupling. The free electrons' damping isn't calculated, but taken as 0.1 eV. The transitions between bands are smeared by 0.1 eV, and their lifetimes, which would smooth peaks and dips, are left out.", "A reflectance is a flat surface's at normal incidence, and the colour is that of its mirror reflection in daylight. They and ε are means over polarisations. The film is free-standing and has that mean ε, and the sunlight is AM1.5G. The sphere is far smaller than the wavelength, and a value for a range is a mean over photon energy. The dip is the lowest clear local minimum from 390 to 750 nm, and its place is only rough.", "The lowest plasmon is taken as the first energy at which ε₁ rises through zero with an ε₂ under 2, or under 5 if that zero is sharp. The strongest peak of energy loss can lie far higher. Over 8 eV ε₁ often grazes zero, so the plasmon can be many eV wide, and another zero could have counted. Its energy hasn't been tested against measurement."], "structure": {"cell": {"a": 4.213, "b": 6.076, "c": 8.563}, "sites": [["V", "2a", 0, 0, 0], ["V", "2b", 0.5, 0, 0.2548], ["V", "4d", 0, 0.2279, 0.2573], ["V", "4e", 0.5, 0.2494, 0.0078], ["Mo", "2a", 0, 0, 0.517], ["Al", "2b", 0.5, 0, 0.7596]], "relaxed_in": "r²SCAN", "starting_structure": "a calculated one from the Open Quantum Materials Database"}, "values": {"unscreened_plasma_energy_of_free_electrons_eV": 3.45, "least_unscreened_plasma_energy_over_polarisations_eV": 2.73, "polarisation_of_plasmon_and_onset": "along b", "lowest_plasmon_eV": 20.76, "interband_onset_eV": null, "reflectance_percent": {"450 nm": 55, "550 nm": 54, "633 nm": 60, "650 nm": 60}, "permittivity_at_633_nm": {"ε1": -2.8, "ε2": 26}, "dip_in_reflectance": {"wavelength_nm": 520, "reflectance_percent": 52}, "interband_ε2": {"0.5 eV": 98, "0.75 eV": 71, "1 eV": 62, "1.25 eV": 48, "1.5 eV": 35, "2 eV": 25, "3 eV": 25, "5 eV": 9.0}, "plasmonic_quality_−ε1/ε2_at_633_nm": 0.11, "colour_CIELAB": {"L*": 79, "a*": 4, "b*": 0, "C*": 4}, "sunlight_absorbed_by_an_opaque_piece_percent": 36, "daylight_through_a_10_nm_film_percent": 19, "width_of_hyperbolic_range_eV": 0.0, "absorption_of_a_small_sphere_in_water_um2_per_um3": {"400 to 700 nm": 10, "700 to 1350 nm": 3.6}, "mean_interband_ε2_from_800_to_2500_nm": 60}, "ground_state": {"method": "r²SCAN", "program": "dft", "energy_above_hull_meV_per_atom": 49, "magnetic_order": "none"}, "notes_on_the_results": {"notes": ["The free electrons' plasma energy is 3.45 eV (2.7 along a, 4.3 along b and 3.2 along c). The plasmon is given for light polarised along b, where the crystal conducts best. That polarisation's ε₁ first rises through zero at 2.06 eV, but with an ε₂ of 24 that is too damped to count as a plasmon. The lowest zero that is sharp, or has little loss, is the plasmon at 20.76 eV.", "Up to 8 eV, the mean ε₂ of the transitions between bands has a local peak of 26 at 3.2 eV. For light polarised along b, the ε₂ of the transitions between bands is already over 1 at 0.3 eV, the lowest energy that is looked at, so no onset is given. A clear window, in which it stays under 1 just above the plasmon, is looked for only where the plasmon lies under 5 eV.", "At 633 nm, depending on the polarisation, it reflects 61% along a, 57% along b and 61% along c, a contrast of 4 points.", "The absorption of a small sphere of it in water has no strong, clear peak between 0.5 and 5 eV, but rises to 44 μm² per μm³ by 5 eV. The sphere's plasmon needs ε₁ near −3.5 and a small ε₂.", "From 0.68 eV to 1.07 eV, ε₁ is negative for one polarisation and positive for another, and that is the widest of several such stretches. But to count as hyperbolic it has to be larger in size than ε₂ in both, and no such range is 0.05 eV wide. Within that stretch it comes nearest at 0.84 eV, where ε is 3.3 + 74i along a, −9.6 + 71i along b and −1.1 + 68i along c."]}, "run_times": {"this_property": ["r²SCAN single point with independent-particle optics (8 atoms, 490 k-points, 245-point k-mesh for the optics, 119 bands, k·p interpolation between the k-points): 96 s on 4 vCPUs (AMD EPYC)."]}}